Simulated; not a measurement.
{"formula": "Sr2ScIr4Ge3", "space_group": "P-4m2", "property": "optical response and colour of a metal", "method": {"name": "r²SCAN", "program": "dft", "known_error": "In our tests on 21 metals, its reflectance near 633 nm missed the measured one by 4 percentage points in the median, but by 19 to 28 in copper, TiN and AuAl₂, and in an earlier test by 38 in VN."}, "notes": ["The spectrum is that of independent particles, without local fields or spin–orbit coupling. The free electrons' damping isn't calculated, but taken as 0.1 eV. The transitions between bands are smeared by 0.1 eV, and their lifetimes, which would smooth peaks and dips, are left out.", "A reflectance is a flat surface's at normal incidence, and the colour is that of its mirror reflection in daylight. They and ε are means over polarisations. The film is free-standing and has that mean ε, and the sunlight is AM1.5G. The sphere is far smaller than the wavelength, and a value for a range is a mean over photon energy. The dip is the lowest clear local minimum from 390 to 750 nm, and its place is only rough.", "The lowest plasmon is taken as the first energy at which ε₁ rises through zero with an ε₂ under 2, or under 5 if that zero is sharp. The strongest peak of energy loss can lie far higher. Over 8 eV ε₁ often grazes zero, so the plasmon can be many eV wide, and another zero could have counted. Its energy hasn't been tested against measurement."], "values": {"unscreened_plasma_energy_of_free_electrons_eV": 3.28, "least_unscreened_plasma_energy_over_polarisations_eV": 2.88, "polarisation_of_plasmon_and_onset": "across c", "lowest_plasmon_eV": 14.79, "interband_onset_eV": null, "reflectance_percent": {"450 nm": 45, "550 nm": 42, "633 nm": 46, "650 nm": 46}, "permittivity_at_633_nm": {"ε1": 4.7, "ε2": 14}, "dip_in_reflectance": {"wavelength_nm": 530, "reflectance_percent": 41}, "interband_ε2": {"0.5 eV": 42, "0.75 eV": 28, "1 eV": 18, "1.25 eV": 21, "1.5 eV": 19, "2 eV": 14, "3 eV": 15, "5 eV": 7.4}, "colour_CIELAB": {"L*": 71, "a*": 4, "b*": -2, "C*": 4}, "sunlight_absorbed_by_an_opaque_piece_percent": 51, "daylight_through_a_10_nm_film_percent": 32, "width_of_hyperbolic_range_eV": 0.0, "absorption_of_a_small_sphere_in_water_um2_per_um3": {"400 to 700 nm": 14, "700 to 1350 nm": 6.0}, "mean_interband_ε2_from_800_to_2500_nm": 25}, "structure": {"cell": {"a": 4.206, "c": 10.929}, "sites": [["Sr", "2g", 0, 0.5, 0.2609], ["Sc", "1a", 0, 0, 0], ["Ir", "1c", 0.5, 0.5, 0.5], ["Ir", "1d", 0, 0, 0.5], ["Ir", "2g", 0, 0.5, 0.8571], ["Ge", "1b", 0.5, 0.5, 0], ["Ge", "2g", 0, 0.5, 0.6212]], "relaxed_in": "r²SCAN", "starting_structure": "a calculated one from the Alexandria database"}, "ground_state": {"method": "r²SCAN", "program": "dft", "energy_above_hull_meV_per_atom": 43, "magnetic_order": "none"}, "notes_on_the_results": {"notes": ["The free electrons' plasma energy is 3.28 eV (3.5 across c and 2.9 along c). The plasmon is given for light polarised across c, where the crystal conducts best. That polarisation's ε₁ first rises through zero at 0.88 eV, but with an ε₂ of 15 that is too damped to count as a plasmon. The lowest zero that is sharp, or has little loss, is the plasmon at 14.79 eV.", "Up to 8 eV, the mean ε₂ of the transitions between bands has a local peak of 45 at 0.6 eV. For light polarised across c, the ε₂ of the transitions between bands is already over 1 at 0.3 eV, the lowest energy that is looked at, so no onset is given. A clear window, in which it stays under 1 just above the plasmon, is looked for only where the plasmon lies under 5 eV.", "At 633 nm, by axis, ε is 7.8 + 15i across c and −1.7 + 13i along c. Depending on the polarisation, it reflects 44% across c and 49% along c, a contrast of 5 points.", "The absorption of a small sphere of it in water has no strong, clear peak between 0.5 and 5 eV, but rises to 56 μm² per μm³ by 5 eV. The sphere's plasmon needs ε₁ near −3.5 and a small ε₂.", "From 1.24 eV to 2.07 eV, ε₁ is negative for one polarisation and positive for another, and that is the widest of several such stretches. But to count as hyperbolic it has to be larger in size than ε₂ in both, and no such range is 0.05 eV wide. Within that stretch it comes nearest at 1.57 eV, where ε is 8.7 + 17i across c and −9.9 + 19i along c."]}, "run_times": {"this_property": ["r²SCAN single point with independent-particle optics (10 atoms, 300 k-points, 75-point k-mesh for the optics, 166 bands, k·p interpolation between the k-points): 91 s on 4 vCPUs (AMD EPYC)."]}}